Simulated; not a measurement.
{"property": "charge levels of a point defect", "host": "β-Ga₂O₃", "formula": "Ga2O3", "space_group": "C2/m", "defect": "a vacancy of O", "symbol": "v_O", "method": "The defects' values and the gaps are calculated by DFT, and not measured. The main ones are the hybrid HSE06's, with PBE0's and r²SCAN's beside them where those were obtained. The program is the DFT code, a plane-wave PAW code, at 420 eV, with one mean-value k-point in each supercell. In every functional the cell is held at r²SCAN's lattice, and the host's sites and the distances between them are r²SCAN's. At each charge r²SCAN relaxed many starts in the small cell (sites, bonds made or broken, spins and random moves), and the best of those in the main cell. HSE06 then relaxed the best few at the charges that might be stable, with further starts where a carrier might settle on one atom. PBE0, whose gap is wider, relaxed HSE06's lowest states again. Charged cells have Kumagai and Oba's correction (Phys. Rev. B 89, 195205), by our own code, with the static permittivity. Band edges are the perfect crystal's in the same functional, a hybrid's from a coarse mesh plus r²SCAN's change to a fine one, and they aren't shifted to the measured gap. As a check of the size, r²SCAN's lowest structures were relaxed again in the large cell. There is no spin–orbit coupling, dispersion term or vibrational energy. Each run's spin is collinear and fixed. Open shells with no net spin were tried only on dangling bonds in a covalent crystal, or where some moments had turned over by themselves. Holes on separate anions were mostly tried only with parallel spins, so their net spin is undecided.", "known_error": "Against 60 measured levels of pairs, most of them in Si and none a deep one in an oxide, this method's HSE06 missed by 0.09 eV on average and by at most 0.42, so close levels or spins may be in the wrong order, and 14 of the 60 came out metastable or at or beyond a band's edge. Against 18 measured binding energies HSE06 missed by 0.21 eV on average and by at most 0.74, nearly always binding too strongly. Other functionals' values weren't checked against measurements. Levels in wide-gap oxides and nitrides are probably less sure, since they move with the share of exact exchange. The large cell moved about 95% of r²SCAN's levels and bindings by 0.09 eV or less, though it tends to move a layered host's further. Searching 61 defects again, with three times the random moves, found a lower state in HSE06 for 5 of them, by 0.2 to 0.5 eV, and at 7 of 183 stable charges.", "definitions": "Each charge has the lowest sites, shape and spin that were found for it, so a level may join states on unlike sites. Levels are thermodynamic. Stable charges, structures and unlabelled values are HSE06's. A level at or just beyond an edge is of a localised state, and may lie inside the real gap, above all where HSE06's is too narrow. Another functional's values are for the same charges, from its own valence band, and may lie outside its own gap. They're left out where no such state was obtained in it, or its lowest isn't counted. A state isn't counted if a carrier has over 30% of its weight spread on the far half of the atoms, so shallow, hydrogen-like levels are missing, and such a donor or acceptor shows as charged across the gap. Nor is one in which the host breaks down at an extreme charge, by joining its anions with more holes than the parts bring or by further atoms leaving their sites, though most that have a milder charge's shape do count, as do most pairs with v_O at +2. Such states weren't searched in full. A state's energy is its cell's less the perfect cell's, with its electrons exchanged at the valence band's top and no reservoir for its atoms. Its nearest atoms are in Å from its middle. An atom's moment is the spin in its share of the cell, which can be a neighbour's dangling bond's. A small v is a vacancy.", "band_gap_eV": {"HSE06": 4.18, "PBE0": 4.9, "r2SCAN": 3.03}, "stable_charges_in_HSE06": [2, 0], "charge_transition_levels": [{"transition": "(+2/0)", "above_valence_band_eV": {"HSE06": 2.75, "PBE0": 3.14, "r2SCAN": 1.8, "r2SCAN_in_the_large_cell": 1.79}, "below_conduction_band_in_HSE06_eV": 1.43}], "levels_of_metastable_charges_between": [{"transition": "(+2/+1)", "above_valence_band_eV": {"HSE06": 3.31, "PBE0": 3.69, "r2SCAN": 2.27, "r2SCAN_in_the_large_cell": 2.26}, "below_conduction_band_in_HSE06_eV": 0.88}, {"transition": "(+1/0)", "above_valence_band_eV": {"HSE06": 2.2, "PBE0": 2.58, "r2SCAN": 1.32, "r2SCAN_in_the_large_cell": 1.31}, "below_conduction_band_in_HSE06_eV": 1.98}], "states": [{"method": "HSE06", "charge": 2, "stable_for_fermi_levels_eV": [0.0, 2.75], "net_spin_μB": 0, "structure": "One Ga lies between the sites, with 4 O at 1.79 to 2.04 Å. A 4-fold site of Ga is empty, 1.02 Å from the Ga. A 4-fold site of O is empty, 2.87 Å from the Ga. The two empty sites are 1.87 Å apart.", "energy_eV": {"HSE06": 563.306}, "of_which_Kumagai_Oba_correction_eV": 0.441, "nearest_atoms": ["Ga -1.02 0.00 0.79", "O 0.22 0.01 2.09", "O -1.14 1.55 -0.13", "O -1.14 -1.54 -0.13", "O -3.06 0.00 0.83", "Ga 3.28 0.00 -0.31", "Ga 1.38 -1.67 -2.61", "Ga 1.37 1.67 -2.61", "O 1.61 0.00 -3.53", "O 3.15 1.43 -1.76", "O 3.16 -1.43 -1.77", "O -1.96 1.51 2.84", "O -1.96 -1.50 2.84"], "next_state_found": {"method": "HSE06", "higher_by_eV": {"HSE06": 0.17}, "net_spin_μB": 0, "structure": "One Ga lies between the sites, with 3 O at 1.79 to 1.80 Å. A 4-fold site of Ga is empty, 1.02 Å from the Ga. A 3-fold site of O is empty, 2.85 Å from the Ga. The two empty sites are 1.83 Å apart."}}, {"method": "HSE06", "charge": 1, "stable_for_fermi_levels_eV": null, "net_spin_μB": 1, "structure": "A 3-fold site of O is empty. Its largest moments, in μB, are 0.46 on Ga.", "energy_eV": {"HSE06": 566.611}, "of_which_Kumagai_Oba_correction_eV": 0.1}, {"method": "HSE06", "charge": 0, "stable_for_fermi_levels_eV": [2.75, 4.18], "net_spin_μB": 0, "structure": "A 3-fold site of O is empty. Of the host's other atoms, these have drawn together: Ga–Ga from 3.04 to 2.52 Å.", "energy_eV": {"HSE06": 568.812}, "of_which_Kumagai_Oba_correction_eV": 0, "nearest_atoms": ["Ga -0.93 -1.26 -0.27", "Ga -0.93 1.26 -0.27", "Ga 2.08 0.00 0.37"], "next_state_found": {"method": "HSE06", "higher_by_eV": {"HSE06": 0.56}, "net_spin_μB": 0, "structure": "A 3-fold site of O is empty."}}], "search": {"charges_tried": [-2, -1, 0, 1, 2], "r2SCAN_relaxations_in_the_small_cell": 307, "r2SCAN_relaxations_in_the_main_cell": 20, "HSE06_relaxations": 8}, "host_crystal": {"lattice": "relaxed in r²SCAN", "primitive_cell_Å": ["0.0000 3.0389 0.0000", "-1.3883 0.0000 5.6397", "6.1273 -1.5195 0.0024"], "atoms_Å": ["Ga 0.7000 0.0000 1.6630", "Ga 4.0390 1.5195 3.9792", "Ga 3.9246 0.0000 1.0480", "Ga 0.8144 1.5195 4.5941", "O 1.1667 0.0000 3.4363", "O 3.5723 1.5195 2.2059", "O 2.0360 0.0000 0.3591", "O 2.7030 1.5195 5.2830", "O 5.0319 0.0000 4.2674", "O -0.2929 1.5195 1.3748"], "static_permittivity_in_r2SCAN_xx_yy_zz": [10.2, 10.4, 12.2], "supercells": {"small": {"atoms": 80, "nearest_image_Å": 9.5}, "main": {"atoms": 170, "nearest_image_Å": 12.6, "matrix": [[-2, -2, -1], [-4, 1, 0], [1, -1, -2]], "k_point": [0.23, -0.188, -0.083]}, "large": {"atoms": 340, "nearest_image_Å": 16.3}}}, "notes_on_the_results": {"notes_with_values_in_HSE06_unless_they_name_another_method": ["In HSE06 the host traps a hole by itself, 0.24 eV from the band's edge, so a further one that a defect holds no more than 0.05 eV deeper isn't counted."]}, "run_times": ["search of many r²SCAN relaxations, four at a time, in the small cell, 5 runs (79 atoms): 724 to 1,475 s each on 16 vCPUs (AMD EPYC).", "r²SCAN relaxation, in the main cell, 21 runs: 52 to 236 s each on 8 vCPUs (AMD EPYC).", "HSE06 band edges, in the primitive cell (10 atoms): 16 s on 32 vCPUs (AMD EPYC).", "r²SCAN band edges, in the primitive cell, 2 runs (10 atoms): 4 to 44 s each on 32 vCPUs (AMD EPYC).", "HSE06 relaxation, in the main cell, 9 runs: 6 to 13 s each on one H100.", "r²SCAN relaxation, in the large cell: 58 s on 32 vCPUs (AMD EPYC).", "r²SCAN relaxation, in the large cell, 3 runs: 6 to 9 s each on one H100.", "PBE0 relaxation, in the main cell, 4 runs: 6 to 8 s each on one H100.", "PBE0 band edges, in the primitive cell (10 atoms): 13 s on 32 vCPUs (AMD EPYC)."]}